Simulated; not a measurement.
{"formula": "Cu2RuO5", "space_group": "C2/m", "property": "effective masses", "method": {"name": "r²SCAN without spin–orbit coupling or phonons, as the bare bands' conductivity masses, averaged over each edge's carriers at 300 K", "program": "The DFT code and BoltzTraP2 26.3.1", "known_error": "Our tests don't cover masses that fail their checks, or that are from a gap under 0.1 eV."}, "notes": ["Carrier masses, by BoltzTraP2 on the DFT code's bands in r²SCAN without spin–orbit coupling, whose gap is 0.06 eV. They are averaged over the carriers in all of a band edge's valleys at 300 K, with one relaxation time. The figures in these notes are only a guide, and aren't given as values.", "The remaining notes are on the crystal's structure and ground state.", "r²SCAN binds monovalent Cu in oxides too weakly against divalent Cu and the metal, by about 0.1 eV for each Cu atom in our test against measurement. So it makes Cu₂O unstable against CuO and Cu, though the real one is stable.", "r²SCAN can choose the wrong magnetic order, or give one to a crystal that really has none."], "caution": "Some of these results are doubtful; see the notes after them.", "structure": {"cell": {"a": 9.551, "b": 6.343, "c": 8.154, "beta": 121.36}, "sites": [["Cu", "4e", 0.25, 0.25, 0], ["Cu", "4i", 0.0502, 0, 0.1997], ["Ru", "4i", 0.391, 0, 0.6848], ["O", "4i", 0.156, 0, 0.0367], ["O", "4i", 0.2547, 0, 0.4352], ["O", "4i", 0.3033, 0, 0.8266], ["O", "8j", 0.0302, 0.2792, 0.7615]], "relaxed_in": "r²SCAN", "starting_structure": "a calculated one from the Open Quantum Materials Database"}, "values": {"electron_mass_mₑ": null, "hole_mass_mₑ": null}, "ground_state": {"method": "r²SCAN", "program": "dft", "energy_above_hull_meV_per_atom": 110, "magnetic_order": "antiferromagnetic"}, "notes_on_the_results": {"notes": ["Electrons: 1.35 mₑ at 6° from the normal to the ab plane, 3.11 along b and 22.2 at 6° from a, with a harmonic mean of 2.72. Their density-of-states mass, with all bands and valleys, is 2.95 mₑ. At the edge's own wavevector, the next band of its spin lies 0.09 eV higher. Among the states within 0.1 eV of the edge, that vertical distance falls to about 0.02 eV.", "Holes: 1.62 mₑ along b, 3.07 at 5° from the normal to the ab plane and 9.36 at 5° from a, with a harmonic mean of 2.86. Their density-of-states mass, with all bands and valleys, is 2.63 mₑ. At the edge's own wavevector, the next band of its spin lies 0.48 eV lower. Among the states within 0.1 eV of the edge, that vertical distance falls to about 0.29 eV.", "The magnetic cell is twice as large as the crystal's primitive cell. That folds the bands, so the next band can be the same one, brought from another wavevector.", "With a gap under 0.1 eV the masses are unsure, since a slight error in the levels could close it, or change a light mass greatly.", "The remaining notes are on the crystal's structure and ground state.", "Against the structure on which the magnetic orders were first compared, the lowest one's relaxation shifts atoms by up to 0.15 Å.", "Without a U, the gap in r²SCAN of a compound with moments on an open d shell can be several times too narrow.", "The ground state leaves out spin–orbit coupling, which is strong on Ru, and can change or remove the moments, and with them the order and any gap."]}, "run_times": {"this_property": ["r²SCAN single point with band energies, 5 runs (32 atoms, 240 k-points, spin-polarised): from 70 s (bands at 50 k-points) to 3.7 min (bands at 320 k-points) on 16 vCPUs (AMD EPYC), summing to 12 min.", "BoltzTraP2, band interpolation and Boltzmann transport (32 atoms, 14 bands, 367 irreducible k-points): 6 s on 4 vCPUs (Intel Xeon).", "Together these used 3.3 vCPU-hours."]}}